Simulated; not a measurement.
{"subject": "A step of wet etching: the Si–O bond of Si(CH₂Cl)(OH)₂–OSiH₃, attacked in water by water, helped by H₃PO₄, with 3 further water molecules", "context": "The cluster is a free molecule that stands for one site of a low-k film or a silane's monolayer, with no lattice to hold it. The etchant is met in hot phosphoric acid. Clusters and etchants are crossed systematically, so this needn't be a workable etch, and one step's rate isn't a film's etch rate.", "cluster_smiles": "O[Si:1](O)(CCl)[O:2][SiH3]", "etchant_smiles": "[OH2:3].OP(O)(O)=O", "numbered_atoms": "1 is the centre, 2 leaves it, and 3 or an atom like it attacks. Protons on N, O, S and halogens are free to move, so the names are of the starting forms.", "total_charge": 0, "method": {"search": "A learned potential (OrbMol-v2), with a correction for the solvent that we fitted to DFT, searched at random for the complexes, intermediates and saddles, with protons passing directly or by way of the other molecules. It kept only paths on which the named etchant breaks the named bond, though a water may bind the centre too, and which leave the cluster's other bonds whole. So an attack by another of the molecules, on another bond or on a capping group may be faster. Most of that search ran on a quicker network that we taught to copy the potential, which then refined the lowest. All structures are closed shells, so no path by way of radicals, or of the solid's own electrons and holes, was searched.", "structures_and_vibrations": "B3LYP-D4 in PySCF, in a C-PCM continuum of water with SMD's radii (but at least 2 Å for metals), then converged the lowest candidates, followed each saddle downhill to both its ends by relaxations in short steps, and gave the vibrations, by differences of its forces. Its basis is def2-SVP on H to F, and def2-TZVP on heavier atoms without the main groups' f functions, with diffuse functions on N, chalcogens and halogens. Every structure, vibration and energy here is from DFT or beyond. ", "energies": "Final energies are single points by PySCF, in the def2-TZVPD basis with density fitting, in SMD's continuum of water at 25 °C, with SMD18's radii for Br and I and at least 2 Å for each metal. Elements past Kr have def2's scalar-relativistic core potentials, and there is no other relativity, no spin–orbit coupling and no counterpoise correction. The second continuum is C-PCM, with 1.2 times the van der Waals radii (1.32 Å for H, and at least 2.4 Å for metals) and no surface tensions. The values in a vacuum are on the same structures. There most ions with two or more negative charges don't bind their last electrons, which only the basis holds in. CCSD(T) is a composite estimate of its basis limit in a vacuum, with ωB97M-V's solvation energy added: Hartree–Fock in quadruple zeta, MP2's correlation extrapolated from triple and quadruple zeta (both by PySCF), and Psi4's DLPNO-CCSD(T) less its local MP2 in triple zeta, with its normal cut-offs, but for a tight one on pairs and looser ones on triples. The bases are jun-cc-pV(n+d)Z for H, B to F and Al to Cl, cc-pwCVnZ for the d block, and aug-cc-pwCVnZ less its highest diffuse shell for the heavier p block, with core potentials from Cu on. The d block's outer cores and the heavier p block's d shells are correlated, and other cores are frozen. On 14 small reactions of ours, the local approximation was 0.014 eV (0.6% of their mean size) from canonical CCSD(T) on average, and at most 0.04 eV (3%), and bound every complex a little too weakly.", "charges_and_bond_orders": "Charges, Wiberg's bond orders (both in intrinsic atomic orbitals) and frontier levels are ωB97M-V's in SMD. Atoms are numbered by their lines in that point's own structure, and angles are in degrees.", "free_energies": "A free energy adds to each method's energy the zero-point and thermal terms of a rigid rotor and harmonic oscillator, with Grimme's free-rotor entropy for soft modes, at 1 mol/L. Each state is the lowest arrangement that was found for it, with no symmetry number or entropy of conformers, so values are for one bond. Changes of conformer and of hydrogen bonds, the moves of protons away from an intermediate's centre or within the reactants' and products' complexes, and a metal's uptake of water are all taken to be fast.", "barriers_and_rates": "The barrier is the largest rise in free energy along the path, from the separate reactants, their complex, or any intermediate that is reached before that rise's top. B3LYP-D4, with estimated thermal terms, judges which minima off the path are so reached. But where such a minimum seemed deep enough to raise the barrier, and its way in lay within about 30 kJ/mol of that top, ωB97M-V at 25 °C settles it for all methods. Every method's barrier is along the path that is lowest by ωB97M-V, which needn't be its own lowest. Rates are Eyring's, with no tunnelling or recrossing. The continuum is that of pure water at 25 °C at every temperature, which is a rough stand-in for a hot or concentrated bath, and its own entropy is counted in the energy. Bringing molecules together costs a gas's entropy here, so a barrier from the separate reactants probably grows too fast with temperature, by roughly 15 kJ/mol in 100 K, and these rates give no reliable activation energy."}, "known_errors": "These calculations missed their check against measurements, in every method. On 31 measured rates of molecules in water, ωB97M-V's barriers are 13 kJ/mol (17%) off on average, which is over a hundredfold in rate. It orders 49 of 53 clearly different pairs of molecules' rates rightly, but its differences are about as far off as the measured ones are large. Against 19 etch rates of Si, Ge and their compounds, each taken as one site's barrier, it's 27 kJ/mol (30%) off, and orders only 16 of 21 clear pairs rightly, so it doesn't predict selectivities. Its 22 activation energies are 30 kJ/mol (51%) too low on average. No molecule tested an oxidation, fluoride's attack on Si, or any bond of Si or Ge but Si–O, and nothing tested HfO₂, ZrO₂, a low-k film or any III–V compound but AlN. For Si–O bonds, ωB97M-V's barriers are 13 kJ/mol (19%) too high on average for four methylsiloxanes with H₃O⁺ and OH⁻, but 30 (30%) too low against six etch rates of silica. Water's own path also runs in such a bath, so a barrier above water's doesn't mean that this etchant slows the step. In our own tests, three new searches in place of the one, with an earlier and less thorough way of following them up, moved 102 barriers by 4 kJ/mol (6%) on average, 13 of them by over 10, and by at most 26. Converging and vibrating the structures again in a triple-zeta basis on every atom moved 21 smaller cases' barriers by 1.2 kJ/mol (1.4%) on average, and by at most 4. The forces leave out the grid's response. Adding it, on a finer grid, moved 34 structures' free energies by 0.3 kJ/mol on average (0.4% of a typical barrier), and by at most 3.", "separate_reactants": {"about": "The zero of every level is the cluster alone at 1 mol/L, and the etchant together with its waters at 1 mol/L, each in the continuum.", "cluster": {"centre": "Si2", "centre's_charge": 1.87, "centre's_neighbours": [{"atoms": "Si2–O6", "group": "O(Si), which leaves", "length_ang": 1.624, "bond_order": 0.73, "charge": -1.02, "hydrogen_bonds_accepted": 0}, {"atoms": "Si2–O1", "group": "OH", "length_ang": 1.636, "bond_order": 0.76, "charge": -0.91, "hydrogen_bonds_accepted": 0, "angle_from_the_leaving_atom": 111}, {"atoms": "Si2–O3", "group": "OH", "length_ang": 1.636, "bond_order": 0.76, "charge": -0.91, "hydrogen_bonds_accepted": 0, "angle_from_the_leaving_atom": 111}, {"atoms": "Si2–C4", "group": "CH₂(Cl)", "length_ang": 1.87, "bond_order": 0.73, "charge": -0.72, "angle_from_the_leaving_atom": 109}], "highest_filled_eV": -10.372, "lowest_empty_eV": 0.676}, "etchant_with_its_waters": {"molecules": "H₃PO₄ + 4 H₂O", "highest_filled_eV": -11.133}}, "mechanism": "associative: the centre takes a new group, and the bond breaks afterwards", "lowest_path_found": [{"point": "the reactants' complex", "molecules": "Si₂CH₇O₃Cl + H₃PO₄ + 4 H₂O", "free_energy_at_25_C_kJ_per_mol": {"ωB97M-V": 16.6, "PBE0-D3(BJ)": 9.6, "r²SCAN-D4": 7.9, "LC-ωPBE-D3(BJ)": 15.3, "ωB97M-V in C-PCM": 14.6}, "energy_without_thermal_terms_by_ωB97M-V_kJ_per_mol": -51.5, "centre": "Si2", "centre's_charge": 1.83, "centre's_neighbours": [{"atoms": "Si2–O6", "group": "O(Si), which leaves", "length_ang": 1.621, "bond_order": 0.74, "charge": -1.01, "hydrogen_bonds_accepted": 0}, {"atoms": "Si2–O1", "group": "OH", "length_ang": 1.635, "bond_order": 0.76, "charge": -0.9, "hydrogen_bonds_accepted": 1, "angle_from_the_leaving_atom": 105}, {"atoms": "Si2–O3", "group": "OH", "length_ang": 1.64, "bond_order": 0.76, "charge": -0.9, "hydrogen_bonds_accepted": 1, "angle_from_the_leaving_atom": 112}, {"atoms": "Si2–C4", "group": "CH₂(Cl)", "length_ang": 1.867, "bond_order": 0.75, "charge": -0.7, "angle_from_the_leaving_atom": 110}]}, {"point": "saddle 1", "what": "Between the two ends of its descents, Si2–O8 forms and H29 moves from O8 to O14.", "unstable_mode_per_cm": "405i", "that_mode_mostly_changes": ["O8–H29", "O14–H29"], "free_energy_at_25_C_kJ_per_mol": {"ωB97M-V": 85.1, "PBE0-D3(BJ)": 78.4, "r²SCAN-D4": 69.5, "LC-ωPBE-D3(BJ)": 82.1, "ωB97M-V in C-PCM": 89.1}, "energy_without_thermal_terms_by_ωB97M-V_kJ_per_mol": 9.1, "note": "By ωB97M-V, with the thermal terms, it lies under a neighbouring minimum, and so is no barrier from that side.", "centre": "Si2", "centre's_charge": 1.76, "centre's_neighbours": [{"atoms": "Si2–O6", "group": "O(Si), which leaves", "length_ang": 1.755, "bond_order": 0.56, "charge": -1.01, "hydrogen_bonds_accepted": 1}, {"atoms": "Si2–O1", "group": "OH", "length_ang": 1.69, "bond_order": 0.69, "charge": -0.87, "hydrogen_bonds_accepted": 1, "angle_from_the_leaving_atom": 91}, {"atoms": "Si2–O3", "group": "OH", "length_ang": 1.71, "bond_order": 0.65, "charge": -0.84, "hydrogen_bonds_accepted": 1, "angle_from_the_leaving_atom": 88}, {"atoms": "Si2–C4", "group": "CH₂(Cl)", "length_ang": 1.899, "bond_order": 0.72, "charge": -0.69, "angle_from_the_leaving_atom": 99}, {"atoms": "Si2–O8", "group": "OH", "length_ang": 1.853, "bond_order": 0.47, "charge": -0.81, "hydrogen_bonds_accepted": 1, "angle_from_the_leaving_atom": 170}], "other_changing_bonds": [{"atoms": "O8–H29", "length_ang": 1.291, "bond_order": 0.35}, {"atoms": "O14–H29", "length_ang": 1.146, "bond_order": 0.49}]}, {"point": "intermediate 1", "what": "an adduct", "molecules": "Si₂CH₈O₄Cl⁻ + H₃PO₄ + H₃O⁺ + 2 H₂O", "free_energy_at_25_C_kJ_per_mol": {"ωB97M-V": 90.8, "PBE0-D3(BJ)": 83.8, "r²SCAN-D4": 75.0, "LC-ωPBE-D3(BJ)": 88.2, "ωB97M-V in C-PCM": 95.0}, "energy_without_thermal_terms_by_ωB97M-V_kJ_per_mol": 9.6, "centre": "Si2", "centre's_charge": 1.76, "centre's_neighbours": [{"atoms": "Si2–O6", "group": "O(Si), which leaves", "length_ang": 1.766, "bond_order": 0.55, "charge": -1.01, "hydrogen_bonds_accepted": 1}, {"atoms": "Si2–O1", "group": "OH", "length_ang": 1.696, "bond_order": 0.68, "charge": -0.87, "hydrogen_bonds_accepted": 1, "angle_from_the_leaving_atom": 90}, {"atoms": "Si2–O3", "group": "OH", "length_ang": 1.717, "bond_order": 0.64, "charge": -0.83, "hydrogen_bonds_accepted": 1, "angle_from_the_leaving_atom": 87}, {"atoms": "Si2–C4", "group": "CH₂(Cl)", "length_ang": 1.901, "bond_order": 0.72, "charge": -0.69, "angle_from_the_leaving_atom": 99}, {"atoms": "Si2–O8", "group": "OH", "length_ang": 1.816, "bond_order": 0.51, "charge": -0.85, "hydrogen_bonds_accepted": 1, "angle_from_the_leaving_atom": 169}]}, {"point": "saddle 2", "what": "Between the two ends of its descents, Si2–O6 breaks and H34 moves from O16 to O6.", "unstable_mode_per_cm": "531i", "that_mode_mostly_changes": ["O6–H34", "O16–H34"], "free_energy_at_25_C_kJ_per_mol": {"ωB97M-V": 89.6, "PBE0-D3(BJ)": 85.0, "r²SCAN-D4": 76.6, "LC-ωPBE-D3(BJ)": 87.0, "ωB97M-V in C-PCM": 91.0}, "energy_without_thermal_terms_by_ωB97M-V_kJ_per_mol": 21.7, "note": "By ωB97M-V, with the thermal terms, it lies under a neighbouring minimum, and so is no barrier from that side.", "centre": "Si2", "centre's_charge": 1.78, "centre's_neighbours": [{"atoms": "Si2–O6", "group": "O(Si), which leaves", "length_ang": 1.926, "bond_order": 0.38, "charge": -0.92, "hydrogen_bonds_accepted": 1}, {"atoms": "Si2–O1", "group": "OH", "length_ang": 1.689, "bond_order": 0.67, "charge": -0.86, "hydrogen_bonds_accepted": 1, "angle_from_the_leaving_atom": 87}, {"atoms": "Si2–O3", "group": "OH", "length_ang": 1.673, "bond_order": 0.72, "charge": -0.89, "hydrogen_bonds_accepted": 0, "angle_from_the_leaving_atom": 85}, {"atoms": "Si2–C4", "group": "CH₂(Cl)", "length_ang": 1.904, "bond_order": 0.71, "charge": -0.69, "angle_from_the_leaving_atom": 83}, {"atoms": "Si2–O8", "group": "OH", "length_ang": 1.745, "bond_order": 0.59, "charge": -0.89, "hydrogen_bonds_accepted": 1, "angle_from_the_leaving_atom": 176}], "other_changing_bonds": [{"atoms": "O6–H34", "length_ang": 1.239, "bond_order": 0.39}, {"atoms": "O16–H34", "length_ang": 1.18, "bond_order": 0.45}]}, {"point": "the products' complex", "molecules": "SiCH₅O₃Cl + H₃PO₄ + SiH₄O + 3 H₂O", "free_energy_at_25_C_kJ_per_mol": {"ωB97M-V": 34.9, "PBE0-D3(BJ)": 26.1, "r²SCAN-D4": 24.9, "LC-ωPBE-D3(BJ)": 33.2, "ωB97M-V in C-PCM": 33.0}, "energy_without_thermal_terms_by_ωB97M-V_kJ_per_mol": -30.2, "centre": "Si2", "centre's_charge": 1.83, "centre's_neighbours": [{"atoms": "Si2–O6", "group": "OH(Si), which leaves", "length_ang": 3.723, "bond_order": 0, "charge": -0.9, "hydrogen_bonds_accepted": 1}, {"atoms": "Si2–O1", "group": "OH", "length_ang": 1.623, "bond_order": 0.81, "charge": -0.92, "hydrogen_bonds_accepted": 0}, {"atoms": "Si2–O3", "group": "OH", "length_ang": 1.641, "bond_order": 0.75, "charge": -0.91, "hydrogen_bonds_accepted": 1}, {"atoms": "Si2–C4", "group": "CH₂(Cl)", "length_ang": 1.867, "bond_order": 0.76, "charge": -0.7}, {"atoms": "Si2–O14", "group": "OH", "length_ang": 1.657, "bond_order": 0.71, "charge": -0.88, "hydrogen_bonds_accepted": 1}]}], "barrier": {"at_25_C_kJ_per_mol": {"ωB97M-V": 90.8, "PBE0-D3(BJ)": 85.0, "r²SCAN-D4": 76.6, "LC-ωPBE-D3(BJ)": 88.2, "ωB97M-V in C-PCM": 95.0}, "range_over_the_methods_kJ_per_mol": 18.4, "that_range_as_percent_of_ωB97M-V's_barrier": 20, "by_ωB97M-V_it_runs": "from the separate reactants to intermediate 1", "its_parts_by_ωB97M-V_kJ_per_mol": {"energy_in_a_vacuum": -65.9, "the_continuum": 75.5, "zero_point_energy": 15.7, "thermal_enthalpy": -7.3, "minus_T_times_entropy": 72.8}, "the_same_rise_by_the_structures'_B3LYP-D4_kJ_per_mol": 92.4}, "rates": [{"celsius": 25, "barrier_by_ωB97M-V_kJ_per_mol": 90.8, "log10_of_the_rate_per_second_with_1_mol_per_L_of_etchant": {"ωB97M-V": -3.1, "PBE0-D3(BJ)": -2.1, "r²SCAN-D4": -0.6, "LC-ωPBE-D3(BJ)": -2.7, "ωB97M-V in C-PCM": -3.9}, "log10_of_the_dilute_rate_constant_from_the_separate_reactants_by_ωB97M-V_L_per_mol_s": -3.1}, {"celsius": 80, "barrier_by_ωB97M-V_kJ_per_mol": 104.1, "log10_of_the_rate_per_second_with_1_mol_per_L_of_etchant": {"ωB97M-V": -2.5, "PBE0-D3(BJ)": -1.6, "r²SCAN-D4": -0.3, "LC-ωPBE-D3(BJ)": -2.2, "ωB97M-V in C-PCM": -3.2}}, {"celsius": 160, "barrier_by_ωB97M-V_kJ_per_mol": 123.5, "log10_of_the_rate_per_second_with_1_mol_per_L_of_etchant": {"ωB97M-V": -1.9, "PBE0-D3(BJ)": -1.1, "r²SCAN-D4": -0.1, "LC-ωPBE-D3(BJ)": -1.6, "ωB97M-V in C-PCM": -2.5}}], "another_path": {"mechanism": "associative: the centre takes a new group, and the bond breaks afterwards", "points": ["the reactants' complex", "saddle 1", "intermediate 1", {"point": "saddle 3", "what": "Between the two ends of its descents, H27 moves from O13 to O6.", "unstable_mode_per_cm": "647i", "that_mode_mostly_changes": ["O6–H27", "O13–H27"], "free_energy_at_25_C_kJ_per_mol": {"ωB97M-V": 93.8, "PBE0-D3(BJ)": 86.2, "r²SCAN-D4": 80.5, "LC-ωPBE-D3(BJ)": 89.1, "ωB97M-V in C-PCM": 105.6}, "energy_without_thermal_terms_by_ωB97M-V_kJ_per_mol": 24.7, "centre": "Si2", "centre's_charge": 1.77, "centre's_neighbours": [{"atoms": "Si2–O6", "group": "O(Si), which leaves", "length_ang": 1.849, "bond_order": 0.44, "charge": -0.9, "hydrogen_bonds_accepted": 1}, {"atoms": "Si2–O1", "group": "OH", "length_ang": 1.722, "bond_order": 0.61, "charge": -0.82, "hydrogen_bonds_accepted": 2, "angle_from_the_leaving_atom": 85}, {"atoms": "Si2–O3", "group": "OH", "length_ang": 1.702, "bond_order": 0.66, "charge": -0.86, "hydrogen_bonds_accepted": 1, "angle_from_the_leaving_atom": 86}, {"atoms": "Si2–C4", "group": "CH₂(Cl)", "length_ang": 1.94, "bond_order": 0.68, "charge": -0.69, "angle_from_the_leaving_atom": 179}, {"atoms": "Si2–O14", "group": "OH", "length_ang": 1.676, "bond_order": 0.71, "charge": -0.88, "hydrogen_bonds_accepted": 0, "angle_from_the_leaving_atom": 84}], "other_changing_bonds": [{"atoms": "O6–H27", "length_ang": 1.215, "bond_order": 0.4}, {"atoms": "O13–H27", "length_ang": 1.196, "bond_order": 0.43}]}, {"point": "intermediate 2", "what": "an adduct", "molecules": "Si₂CH₉O₄Cl + H₃PO₄ + 3 H₂O", "free_energy_at_25_C_kJ_per_mol": {"ωB97M-V": 85.9, "PBE0-D3(BJ)": 89.4, "r²SCAN-D4": 85.7, "LC-ωPBE-D3(BJ)": 88.1, "ωB97M-V in C-PCM": 87.7}, "energy_without_thermal_terms_by_ωB97M-V_kJ_per_mol": 11.4, "centre": "Si2", "centre's_charge": 1.78, "centre's_neighbours": [{"atoms": "Si2–O6", "group": "OH(Si), which leaves", "length_ang": 2.053, "bond_order": 0.29, "charge": -0.84, "hydrogen_bonds_accepted": 0}, {"atoms": "Si2–O1", "group": "OH", "length_ang": 1.657, "bond_order": 0.74, "charge": -0.88, "hydrogen_bonds_accepted": 0, "angle_from_the_leaving_atom": 82}, {"atoms": "Si2–O3", "group": "OH", "length_ang": 1.684, "bond_order": 0.67, "charge": -0.85, "hydrogen_bonds_accepted": 1, "angle_from_the_leaving_atom": 83}, {"atoms": "Si2–C4", "group": "CH₂(Cl)", "length_ang": 1.893, "bond_order": 0.74, "charge": -0.68, "angle_from_the_leaving_atom": 85}, {"atoms": "Si2–O8", "group": "OH", "length_ang": 1.728, "bond_order": 0.62, "charge": -0.9, "hydrogen_bonds_accepted": 1, "angle_from_the_leaving_atom": 174}]}, {"point": "saddle 4", "what": "Between the two ends of its descents, Si2–O6 breaks.", "unstable_mode_per_cm": "134i", "that_mode_mostly_changes": ["Si2–O6"], "free_energy_at_25_C_kJ_per_mol": {"ωB97M-V": 93.6, "PBE0-D3(BJ)": 92.6, "r²SCAN-D4": 86.2, "LC-ωPBE-D3(BJ)": 95.5, "ωB97M-V in C-PCM": 103.9}, "energy_without_thermal_terms_by_ωB97M-V_kJ_per_mol": 15.2, "centre": "Si2", "centre's_charge": 1.8, "centre's_neighbours": [{"atoms": "Si2–O6", "group": "OH(Si), which leaves", "length_ang": 2.311, "bond_order": 0.19, "charge": -0.87, "hydrogen_bonds_accepted": 0}, {"atoms": "Si2–O1", "group": "OH", "length_ang": 1.678, "bond_order": 0.68, "charge": -0.84, "hydrogen_bonds_accepted": 2, "angle_from_the_leaving_atom": 79}, {"atoms": "Si2–O3", "group": "OH", "length_ang": 1.665, "bond_order": 0.72, "charge": -0.87, "hydrogen_bonds_accepted": 1, "angle_from_the_leaving_atom": 79}, {"atoms": "Si2–C4", "group": "CH₂(Cl)", "length_ang": 1.897, "bond_order": 0.73, "charge": -0.7, "angle_from_the_leaving_atom": 177}, {"atoms": "Si2–O14", "group": "OH", "length_ang": 1.649, "bond_order": 0.74, "charge": -0.88, "hydrogen_bonds_accepted": 0, "angle_from_the_leaving_atom": 76}]}, "the products' complex"], "barrier_at_25_C_kJ_per_mol": {"ωB97M-V": 93.8, "PBE0-D3(BJ)": 92.6, "r²SCAN-D4": 86.2, "LC-ωPBE-D3(BJ)": 95.5, "ωB97M-V in C-PCM": 105.6}}, "net_reaction": {"about": "That bond's reaction with the neutral reagent, between separate molecules in the continuum with no explicit water, each at 1 mol/L but for water, which is pure. Against eight measured equilibria, ωB97M-V's net reactions are 28 kJ/mol (109%) too favourable for the four in which HF replaces a borate's OH, and 6 (47%) off on average for the rest.", "smiles": "O + O[Si](O)(CCl)O[SiH3] >> O[SiH3] + O[Si](O)(O)CCl", "free_energy_at_25_C_kJ_per_mol": {"ωB97M-V": 7.2, "PBE0-D3(BJ)": 7.9, "r²SCAN-D4": 6.5, "LC-ωPBE-D3(BJ)": 9.8, "CCSD(T)": 9.9, "ωB97M-V in C-PCM": 7.4}, "energy_without_thermal_terms_by_ωB97M-V_kJ_per_mol": 21.0}, "other_saddles_or_held_points": {"about": "These are the structures' own B3LYP-D4 energies, with no thermal terms, above the reactants' complex. None is on the paths above.", "list": [{"between": ["the reactants' complex", "the products' complex"], "is_a_saddle": true, "energy_kJ_per_mol": 90.6, "changing_bonds_ang": ["Si–O 1.92", "O–H 1.07", "O–H 1.21", "O–H 1.51", "O–H 1.21", "O–H 1.03", "O–H 1.42"]}]}, "starts_in_the_search": 9120, "series": ["Si(OH)₂R–OSiH₃, in which what changes is the group R on the centre", "Si(CH₂Cl)(OH)₂–OSiH₃ with each etchant"], "structures_ang": {"the separate cluster": ["O 0.907 -0.767 2.161", "Si 0.746 -0.020 0.715", "O 1.870 1.166 0.806", "C 1.090 -1.209 -0.687", "Cl 0.921 -0.357 -2.291", "O -0.747 0.593 0.526", "Si -2.075 0.906 -0.398", "H 0.304 -1.491 2.392", "H 1.916 1.835 0.107", "H 2.110 -1.614 -0.648", "H 0.378 -2.046 -0.699", "H -2.448 -0.300 -1.175", "H -3.182 1.275 0.514", "H -1.789 2.029 -1.321"], "the reactants' complex": ["O -2.034 0.324 -1.022", "Si -1.647 -0.578 0.285", "O -0.321 -1.505 0.017", "C -3.033 -1.743 0.742", "Cl -2.665 -2.626 2.294", "O -1.410 0.486 1.484", "Si -0.967 1.054 2.957", "O -1.427 -0.469 -3.469", "O 2.818 -0.031 1.555", "P 2.466 0.657 0.201", "O 1.530 1.858 0.512", "O 3.811 1.361 -0.257", "O 1.918 -0.290 -0.820", "O 1.001 0.745 -3.171", "O -0.172 2.423 -1.289", "O 1.385 -2.078 2.146", "H -1.871 -0.042 -1.942", "H 0.486 -1.078 -0.379", "H -3.976 -1.203 0.903", "H -3.197 -2.510 -0.028", "H 0.237 0.344 3.445", "H -0.685 2.503 2.841", "H -2.081 0.845 3.914", "H -1.328 -1.427 -3.572", "H -0.506 -0.107 -3.481", "H 0.666 -2.023 1.476", "H 0.828 2.103 -0.218", "H 4.541 0.753 -0.470", "H 1.685 0.870 -3.846", "H 1.444 0.320 -2.398", "H 0.254 2.045 -2.091", "H -0.936 1.821 -1.142", "H 2.240 -0.841 1.819", "H 0.945 -1.957 3.002"], "saddle 1": ["O -1.245 0.966 -1.143", "Si -1.375 -0.528 -0.363", "O -0.118 -1.457 0.330", "C -3.068 -1.375 -0.496", "Cl -4.453 -0.492 0.293", "O -1.570 0.267 1.189", "Si -1.956 -0.291 2.686", "O -0.848 -1.315 -1.955", "O 3.150 -0.704 -0.708", "P 2.874 0.143 0.485", "O 1.930 -0.525 1.542", "O 4.182 0.514 1.298", "O 2.279 1.537 0.112", "O 1.407 -0.774 -2.698", "O 0.998 1.808 -2.491", "O 0.259 2.347 1.407", "H 1.076 -0.908 1.128", "H 0.246 -2.145 -0.247", "H -3.367 -1.502 -1.543", "H -3.039 -2.372 -0.034", "H -2.453 -1.688 2.640", "H -0.751 -0.250 3.556", "H -2.992 0.579 3.294", "H -1.417 -1.097 -2.709", "H 1.327 0.229 -2.791", "H 0.450 2.487 2.347", "H 1.593 1.920 -1.725", "H 4.785 -0.231 1.472", "H 0.359 -1.072 -2.343", "H 2.054 -0.873 -1.936", "H 0.132 1.594 -2.064", "H -1.515 1.712 -0.588", "H 1.476 1.876 0.678", "H -0.410 1.619 1.375"], "intermediate 1": ["O -1.268 0.960 -1.159", "Si -1.380 -0.544 -0.383", "O -0.126 -1.471 0.334", "C -3.088 -1.374 -0.478", "Cl -4.458 -0.488 0.334", "O -1.559 0.269 1.175", "Si -1.933 -0.285 2.675", "O -0.864 -1.331 -1.936", "O 3.137 -0.704 -0.715", "P 2.866 0.137 0.485", "O 1.913 -0.531 1.531", "O 4.179 0.484 1.301", "O 2.291 1.540 0.121", "O 1.450 -0.735 -2.694", "O 0.985 1.781 -2.469", "O 0.250 2.350 1.369", "H 1.057 -0.917 1.111", "H 0.239 -2.155 -0.248", "H -3.404 -1.495 -1.521", "H -3.059 -2.373 -0.021", "H -2.436 -1.680 2.640", "H -0.721 -0.247 3.536", "H -2.959 0.589 3.294", "H -1.423 -1.102 -2.694", "H 1.332 0.282 -2.758", "H 0.424 2.513 2.309", "H 1.574 1.922 -1.703", "H 4.765 -0.273 1.479", "H 0.491 -1.058 -2.370", "H 2.098 -0.835 -1.919", "H 0.113 1.577 -2.044", "H -1.546 1.699 -0.599", "H 1.475 1.878 0.674", "H -0.415 1.616 1.342"], "saddle 2": ["O -0.892 0.680 -0.585", "Si -1.249 -0.916 -0.160", "O -2.814 -1.345 0.247", "C 0.143 -2.123 0.320", "Cl 0.589 -3.427 -0.876", "O -1.096 -0.358 1.677", "Si -2.138 -0.690 2.924", "O -1.373 -1.303 -1.857", "O 2.762 0.521 0.423", "P 2.627 0.800 -1.032", "O 1.349 1.614 -1.433", "O 3.841 1.721 -1.467", "O 2.666 -0.483 -1.914", "O 0.714 -0.865 -3.460", "O -0.701 2.932 1.117", "O 0.843 1.001 2.150", "H 0.458 1.199 -1.161", "H -3.356 -1.657 -0.492", "H 1.069 -1.569 0.520", "H -0.129 -2.658 1.238", "H -2.378 -2.146 3.059", "H -1.467 -0.200 4.156", "H -3.428 0.023 2.778", "H -1.493 -2.247 -2.036", "H 0.537 -0.071 -3.988", "H 1.582 0.797 1.497", "H -0.384 3.689 0.599", "H 3.924 1.884 -2.423", "H -0.091 -0.985 -2.875", "H 1.866 -0.628 -2.570", "H -1.388 3.290 1.701", "H -0.986 1.360 0.113", "H 0.465 1.874 1.869", "H -0.071 0.287 1.938"], "the products' complex": ["O 1.326 1.669 1.403", "Si 0.269 1.890 0.190", "O -1.292 1.700 0.659", "C 0.397 3.638 -0.455", "Cl 2.024 3.996 -1.185", "O 1.960 -0.857 2.049", "Si 3.281 -1.563 1.326", "O -0.919 0.810 -3.220", "O -0.382 -3.975 0.048", "P -0.598 -2.414 0.135", "O -0.397 -1.987 1.552", "O -2.017 -2.152 -0.432", "O 0.480 -1.809 -0.833", "O 0.624 0.800 -1.007", "O -1.754 0.085 2.692", "O -2.689 0.139 -1.175", "H 1.584 0.751 1.680", "H -1.496 1.131 1.462", "H 0.240 4.371 0.348", "H -0.351 3.824 -1.240", "H 3.533 -0.961 -0.006", "H 3.058 -3.021 1.177", "H 4.448 -1.306 2.201", "H -1.053 1.640 -3.707", "H -0.674 0.154 -3.892", "H -0.544 -4.383 -0.822", "H 1.075 -1.297 1.911", "H -2.283 -1.176 -0.744", "H 0.556 -0.801 -0.852", "H 0.119 0.871 -1.860", "H -2.694 -0.130 2.793", "H -1.336 -0.731 2.325", "H -2.193 0.336 -2.002", "H -2.300 0.760 -0.515"], "saddle 3": ["O -0.657 1.107 0.535", "Si 0.973 1.321 0.022", "O 2.130 0.946 1.212", "C 1.022 3.217 0.430", "Cl -0.179 4.200 -0.550", "O 0.938 -0.492 -0.337", "Si 1.509 -1.251 -1.712", "O -1.875 -2.754 -0.106", "O -0.998 -0.407 2.835", "P 0.157 -1.509 2.848", "O -0.131 -2.524 3.883", "O 1.506 -0.743 3.184", "O 0.285 -2.034 1.398", "O 1.358 1.470 -1.602", "O -2.375 -0.349 -0.752", "O -2.041 0.118 -3.266", "H -1.113 1.930 0.773", "H 2.499 1.710 1.682", "H 2.005 3.661 0.213", "H 0.779 3.430 1.480", "H 0.672 -0.969 -2.898", "H 1.411 -2.698 -1.402", "H 2.923 -0.911 -1.979", "H -2.593 -3.149 0.413", "H -1.125 -2.630 0.526", "H -0.968 0.180 2.037", "H 0.613 -1.256 0.550", "H 1.809 -0.115 2.463", "H -2.200 -1.342 -0.515", "H 1.521 2.362 -1.938", "H -1.688 0.212 -0.258", "H -2.238 -0.204 -1.753", "H -2.726 -0.280 -3.827", "H -1.203 -0.250 -3.590"], "intermediate 2": ["O -3.184 0.566 0.801", "Si -1.737 0.027 0.198", "O -0.659 1.176 -0.398", "C -1.085 -1.652 0.781", "Cl -2.079 -2.338 2.144", "O -1.060 0.720 2.008", "Si -1.941 1.641 3.104", "O -2.224 -0.415 -1.399", "O 3.229 -0.555 0.932", "P 2.650 -0.242 -0.399", "O 1.912 1.145 -0.463", "O 3.768 -0.138 -1.500", "O 1.629 -1.356 -0.820", "O 0.061 -0.965 -2.867", "O 2.514 0.232 -3.783", "O 1.310 0.045 2.849", "H -3.917 0.593 0.169", "H -0.776 1.325 -1.351", "H -1.121 -2.398 -0.021", "H -0.056 -1.593 1.151", "H -2.433 2.871 2.450", "H -3.054 0.863 3.684", "H -0.975 1.995 4.172", "H -2.856 -1.145 -1.474", "H -0.818 -0.778 -2.447", "H 2.014 -0.176 2.191", "H 0.909 1.141 -0.334", "H 3.378 0.035 -2.419", "H -0.069 -1.769 -3.395", "H 1.050 -1.207 -1.639", "H 2.452 1.168 -4.032", "H 1.596 -0.037 -3.566", "H 1.685 0.756 3.392", "H -0.115 0.464 2.282"], "saddle 4": ["O -0.422 1.436 -0.346", "Si 1.174 1.843 -0.667", "O 2.193 1.298 0.531", "C 1.179 3.725 -0.430", "Cl 0.585 4.228 1.222", "O 1.190 -0.431 -1.077", "Si 1.124 -1.107 -2.594", "O -1.713 -2.665 -0.021", "O -0.907 0.053 1.978", "P 0.179 -1.079 2.283", "O -0.313 -1.875 3.443", "O 1.515 -0.306 2.682", "O 0.453 -1.843 0.989", "O 1.683 1.722 -2.230", "O -2.340 -0.457 -1.179", "O -2.684 -3.008 2.368", "H -1.014 2.198 -0.232", "H 2.700 1.994 0.980", "H 0.528 4.231 -1.157", "H 2.191 4.143 -0.532", "H 0.060 -0.481 -3.412", "H 0.810 -2.548 -2.418", "H 2.429 -0.974 -3.278", "H -2.245 -2.793 0.839", "H -0.773 -2.402 0.335", "H -0.759 0.551 1.135", "H 0.934 -1.003 -0.293", "H 1.857 0.254 1.937", "H -2.037 -1.816 -0.497", "H 1.779 2.550 -2.724", "H -1.613 0.178 -0.988", "H -2.391 -0.515 -2.145", "H -3.438 -2.454 2.626", "H -1.915 -2.648 2.872"]}, "run_times": ["search by a learned potential (OrbMol-v2) plus a model of solvation (34 atoms): 737 s on 32 vCPUs (AMD EPYC).", "convergence of saddles, with the descents to their ends, by B3LYP-D4 in C-PCM water, in PySCF, 5 runs (34 atoms): 907 to 1,828 s each on 16 vCPUs (AMD EPYC).", "relaxation of the lowest candidates by B3LYP-D4 in C-PCM water, in PySCF, 5 runs (34 atoms): 390 to 913 s each on 16 vCPUs (AMD EPYC, Intel Xeon).", "vibrations by B3LYP-D4 in C-PCM water, in PySCF, 9 runs (34 atoms): 1,103 to 2,069 s each on 32 vCPUs (AMD EPYC, Intel Xeon).", "def2-TZVPD single points in PySCF, in four functionals in SMD water, and in ωB97M-V also in C-PCM and a vacuum, 11 runs (34 atoms): 1,077 to 1,671 s each on 8 vCPUs (AMD EPYC, Intel Xeon).", "search by a learned potential (OrbMol-v2) plus a model of solvation, 4 runs (11 to 20 atoms): 54 to 636 s each on 16 vCPUs (AMD EPYC, Intel Xeon).", "relaxation of the lowest candidates by B3LYP-D4 in C-PCM water, in PySCF, 4 runs (3 to 14 atoms): 17 to 190 s each on 4 vCPUs (AMD EPYC).", "vibrations by B3LYP-D4 in C-PCM water, in PySCF, 3 runs (14 to 20 atoms): 149 to 352 s each on 16 vCPUs (AMD EPYC, Intel Xeon).", "relaxation of the lowest candidates by B3LYP-D4 in C-PCM water, in PySCF, 2 runs (20 atoms): 146 to 182 s each on 8 vCPUs (AMD EPYC).", "def2-TZVPD single points in PySCF, in four functionals in SMD water, and in ωB97M-V also in C-PCM and a vacuum, 6 runs (3 to 20 atoms): 18 to 464 s each on 4 vCPUs (AMD EPYC, Intel Xeon).", "search by a learned potential (OrbMol-v2) plus a model of solvation, 2 runs (3 to 6 atoms): 10 to 18 s each on 4 vCPUs (AMD EPYC).", "vibrations by B3LYP-D4 in C-PCM water, in PySCF, 3 runs (3 to 11 atoms): 7 to 154 s each on 4 vCPUs (AMD EPYC)."]}